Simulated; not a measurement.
{"formula": "Rb3PbCl5", "space_group": "Pnma", "property": "relaxed structure and formation energy", "method": {"name": "r²SCAN+rVV10", "program": "dft"}, "notes": ["The values with spin–orbit coupling rest on a further run, with no atom moved. All the others leave it out. In our tests on four compounds of Pb, formation energies lay 0.12 eV per atom below measured enthalpies on average without the coupling, and 0.03 below with it.", "The hull is built from a list of measured and predicted phases of these elements, in the same method. Most of those were relaxed by a learned potential and then loosely by DFT, which in a few left the potential's cell as it was.", "Without spin–orbit coupling, which lowers free atoms of Tl, Pb, Bi and Po, the cohesive energy is too high.", "A label such as Rb1 counts that element's sites, in the structure's order.", "The formation energy is relative to bcc Rb, fcc Pb and Cl₂ molecules.", "Our list of phases has no other structure of this formula, so none was compared.", "Without spin–orbit coupling, the gap in r²SCAN+rVV10 of a halide of Tl or Pb is typically about 10% too narrow.", "With spin–orbit coupling a gap in r²SCAN+rVV10 is usually too narrow, so it needn't be nearer the real one than the gap without."], "caution": "Some of these results are doubtful; see the notes after them.", "structure": {"cell": {"a": 8.517, "b": 15.721, "c": 8.269}, "sites": [["Rb", "4c", 0.0817, 0.25, 0.1392], ["Rb", "8d", 0.2397, 0.0466, 0.4695], ["Pb", "4c", 0.425, 0.25, 0.8552], ["Cl", "4c", 0.2256, 0.25, 0.521], ["Cl", "8d", 0.0549, 0.1152, 0.8228], ["Cl", "8d", 0.1089, 0.6238, 0.6301]], "relaxed_in": "r²SCAN+rVV10", "before_relaxation": {"source": "a measured one from the Crystallography Open Database", "space_group": "Pnma", "cell": {"a": 8.635, "b": 15.731, "c": 8.389}, "sites": [["Rb", "4c", 0.0765, 0.25, 0.1436], ["Rb", "8d", 0.2382, 0.0456, 0.4643], ["Pb", "4c", 0.4295, 0.25, 0.8566], ["Cl", "4c", 0.2282, 0.25, 0.4998], ["Cl", "8d", 0.0489, 0.1104, 0.8228], ["Cl", "8d", 0.1106, 0.622, 0.6391]]}}, "values": {"formation_energy_eV_per_atom": -2.032, "energy_above_hull_meV_per_atom": 0, "cohesive_energy_eV_per_atom": 3.38, "band_gap_eV": 4.8, "gap_is_direct": false, "least_direct_gap_eV": 4.83, "density_g_per_cm3": 3.84, "volume_Å3_per_atom": 30.76, "magnetic_order": "none", "formation_energy_with_spin_orbit_eV_per_atom": -1.998, "band_gap_with_spin_orbit_eV": 4.05, "least_direct_gap_with_spin_orbit_eV": 4.05, "dimensions_of_bonding": 3, "is_polar": false, "nearest_neighbours_Å": {"Pb–Cl": 2.76, "Rb–Cl": 3.19}, "neighbours": {"Rb1": "8 Cl at 3.20 to 3.39 Å", "Rb2": "7 Cl at 3.19 to 3.49 Å", "Pb": "6 Cl at 2.76 to 3.24 Å [2 more Cl at 3.81 Å]", "Cl1": "2 Pb at 2.76 and 3.24 Å and 4 Rb (2 at 3.23, 1 at 3.31 and 1 at 3.39 Å)", "Cl2": "1 Pb at 2.81 Å and 4 Rb at 3.32 to 3.49 Å", "Cl3": "1 Pb at 3.03 Å and 5 Rb at 3.19 to 3.32 Å"}, "shortest_distances_of_other_pairs_Å": {"Rb–Pb": 3.75}, "lowest_mixture_of_other_formulas": [{"formula": "Rb6Pb5Cl16", "space_group": "C2/m", "share_of_atoms": 0.6, "formation_energy_eV_per_atom": -1.851, "structure_is_from": "the Materials Project"}, {"formula": "RbCl", "space_group": "Pm-3m", "share_of_atoms": 0.4, "formation_energy_eV_per_atom": -2.282, "structure_is_from": "the Materials Project"}], "energy_above_that_mixture_meV_per_atom": -8}, "measured": ["Measured at an unlisted temperature: a = 8.635 Å, b = 15.731 Å and c = 8.389 Å (Beck et al., Zeitschrift für anorganische und allgemeine Chemie 625, 1998, 1999; COD 1520843). The relaxed volume is 2.8% smaller. In the measured cell, the relaxed fractional coordinates put every atom within 0.18 Å of its measured place.", "Measured: volume 31.65 Å³/atom (diffraction)."], "notes_on_the_results": {"notes": ["DFT reaches this structure both by itself and after a learned potential has taken the relaxation's first steps. No distortion of lower symmetry was looked for, except any that an order of spins or orbitals brings, so the crystal may be unstable against one.", "Through its 6 Cl, Pb shares corners with 2 Pb (Pb–Cl–Pb 100°). That count leaves out Rb.", "The RbCl in the mixture lies 5 meV per atom below its usual form, which is in space group Fm-3m (COD 9009736).", "The relaxed crystal is itself among the listed phases, one from the Materials Project, and the Materials Project or the COD lists a sample in its space group.", "No moments survive from a start with parallel spins.", "The band gap is indirect, from a point near k = (0, 0, 0.25) to a point near k = (0.31, 0, 0.38). At their nearest, the two edges' k-points lie 0.25 Å⁻¹ apart. The least direct gap lies at a point near k = (0.11, 0, 0.38). Here k is in the reciprocal axes of the conventional cell.", "Its band edges weren't searched for again with spin–orbit coupling, so its gap with that may be too wide."], "on_the_method": {"known_error": "On compounds with a large volume per atom in our tests, it missed measured formation enthalpies by 0.06 eV per atom and volumes by 1.7% on average. Its competing phases and elements may have used any of our builds. Put on one zero, their energies agreed within 0.13 meV per atom in nine of ten, but about one magnetic run in fifty ended in another state."}}, "run_times": {"relaxation_and_ground_state": ["The learned potential PET-MAD, first guess at the structure, which DFT may not use (36 atoms): 13 s on 4 vCPUs (Intel Xeon).", "r²SCAN+rVV10 single point, 3 runs (36 atoms): from 13 s (8 k-points, spin-polarised) to 24 s (48 k-points) on 16 vCPUs (AMD EPYC), summing to 55 s.", "r²SCAN+rVV10 single point (36 atoms, 8 k-points): 26 s on 4 vCPUs (AMD EPYC).", "r²SCAN+rVV10 relaxation, 2 runs (36 atoms, 8 k-points): 18 s (7 steps) and 20 s (6 steps) on 16 vCPUs (AMD EPYC).", "r²SCAN+rVV10 single point with band energies, 4 runs (36 atoms, 8 k-points): from 12 s (bands at 17 k-points) to 26 s (bands at 29 k-points) on 16 vCPUs (AMD EPYC), summing to 68 s.", "r²SCAN+rVV10+SOC single point with band energies (36 atoms, 8 k-points, bands at 16 k-points): 47 s on 16 vCPUs (AMD EPYC).", "Together these used 58 vCPU-minutes."]}}